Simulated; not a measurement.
{"formula": "MgPd6In3", "space_group": "P2_1/m", "property": "electric field gradients and quadrupole couplings", "method": {"name": "r²SCAN", "program": "our DFT code", "known_error": "In our tests on 74 crystals, 83 quadrupole couplings of various elements lay typically 10% from the measured ones, and within 25% four times in five, though small ones can be far off."}, "notes": ["The gradients are for atoms at rest. Vzz is the tensor's principal value of largest size. A coupling is the size of eQVzz/h, for the isotope's tabulated quadrupole moment Q (Stone, IAEA, INDC(NDS)-0833, 2021). A site's number counts its element's sites in the structure's order.", "Spin–orbit coupling is left out, which can move the gradients at and beside In. In our tests it moved some heavy elements' by next to nothing, and Bi's in Bi₂Se₃ by over half."], "caution": "Some of these results are doubtful; see the notes after them.", "values": {"sites": {"Mg": {"Vzz_1e21_V_per_m2": 0.41, "asymmetry": 0.63, "isotope": "25Mg", "quadrupole_coupling_size_MHz": 1.95, "highest_NQR_line_MHz": 0.549}, "Pd1": {"Vzz_1e21_V_per_m2": -3.57, "asymmetry": 0.15, "isotope": "105Pd", "quadrupole_coupling_size_MHz": 57.0, "highest_NQR_line_MHz": 17.0}, "Pd2": {"Vzz_1e21_V_per_m2": 5.27, "asymmetry": 0.2, "isotope": "105Pd", "quadrupole_coupling_size_MHz": 84.1, "highest_NQR_line_MHz": 25.0}, "Pd3": {"Vzz_1e21_V_per_m2": -2.03, "asymmetry": 0.39, "isotope": "105Pd", "quadrupole_coupling_size_MHz": 32.3, "highest_NQR_line_MHz": 9.43}, "Pd4": {"Vzz_1e21_V_per_m2": -3.64, "asymmetry": 0.52, "isotope": "105Pd", "quadrupole_coupling_size_MHz": 58.0, "highest_NQR_line_MHz": 16.6}, "Pd5": {"Vzz_1e21_V_per_m2": 2.77, "asymmetry": 0.2, "isotope": "105Pd", "quadrupole_coupling_size_MHz": 44.3, "highest_NQR_line_MHz": 13.2}, "Pd6": {"Vzz_1e21_V_per_m2": 2.72, "asymmetry": 0.29, "isotope": "105Pd", "quadrupole_coupling_size_MHz": 43.3, "highest_NQR_line_MHz": 12.8}, "In1": {"Vzz_1e21_V_per_m2": -1.91, "asymmetry": 0.83, "Vzz_axis": "along b", "isotope": "115In", "quadrupole_coupling_size_MHz": 35.7, "highest_NQR_line_MHz": 5.6}, "In2": {"Vzz_1e21_V_per_m2": -2.65, "asymmetry": 0.9, "Vzz_axis": "at 60° to its shortest bond (to Pd)", "isotope": "115In", "quadrupole_coupling_size_MHz": 49.4, "highest_NQR_line_MHz": 7.67}, "In3": {"Vzz_1e21_V_per_m2": -4.05, "asymmetry": 0.6, "Vzz_axis": "towards a neighbouring Pd", "isotope": "115In", "quadrupole_coupling_size_MHz": 75.5, "highest_NQR_line_MHz": 12.2}}}, "structure": {"cell": {"a": 7.617, "b": 4.679, "c": 9.966, "beta": 111.46}, "sites": [["Mg", "2e", 0.0494, 0.25, 0.4108], ["Pd", "2e", 0.1471, 0.25, 0.7044], ["Pd", "2e", 0.3394, 0.25, 0.3172], ["Pd", "2e", 0.5394, 0.25, 0.9203], ["Pd", "2e", 0.7494, 0.25, 0.5077], ["Pd", "2e", 0.8462, 0.25, 0.8131], ["Pd", "2e", 0.9353, 0.25, 0.1241], ["In", "2e", 0.2178, 0.25, 0.0128], ["In", "2e", 0.4631, 0.25, 0.6177], ["In", "2e", 0.6417, 0.25, 0.2133]], "relaxed_in": "r²SCAN", "starting_structure": "a calculated one from the Alexandria database"}, "ground_state": {"method": "r²SCAN", "program": "our DFT code", "energy_above_hull_meV_per_atom": 44, "magnetic_order": "none"}, "notes_on_the_results": {"notes": ["At In2, a coarser mesh of k-points changes the gradient by 6%.", "By Löwdin's projections, In1's p orbital along the axis of Vzz holds 0.72 electrons, and the two across it 0.70 each on average; In2's p orbital along the axis of Vzz holds 0.81 electrons, and the two across it 0.72 each on average; In3's p orbital along the axis of Vzz holds 0.77 electrons, and the two across it 0.74 each on average. These counts move charge from anions to cations, so they compare only between sites with like neighbours, and to about 0.03 electron. In our tests an imbalance of under 0.2 electron followed the gradient poorly.", "The gradient at Pd1, Pd2, Pd3, Pd4, Pd5 and Pd6 is what is left of large parts that cancel. In our repeats of gradients over 0.3 × 10²¹ V/m² that passed our other checks, our DFT code's and VASP's sizes differed by over a quarter at 3 of 36 sites of Pd and 12 of 55 of Pt.", "At Mg, Pd1, Pd2, Pd3, Pd4, Pd5 and Pd6, a coarser mesh of k-points may change the gradient by up to a quarter, or by 0.04 × 10²¹ V/m² where it is small.", "Where the asymmetry is near 1, Vzz's sign and axis say little."]}, "run_times": {"this_property": ["Our DFT code, r²SCAN single point with electric field gradients, 2 runs (20 atoms): 37 s (270 k-points) and 54 s (560 k-points) on 16 vCPUs (Intel Xeon).", "Our DFT code, r²SCAN single point (20 atoms, 270 k-points): 57 s on 16 vCPUs (Intel Xeon).", "Together these used 39 vCPU-minutes."]}}